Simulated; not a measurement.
{"formula": "As2Se", "space_group": "P-3m1", "property": "relaxed structure and formation energy", "method": {"name": "r²SCAN+rVV10", "program": "dft", "known_error": "On layered crystals in our tests, it missed measured formation enthalpies by 0.08 eV per atom and volumes by 1.9% on average. Its competing phases and elements may have used one too. Put on one zero, their energies agreed within 0.13 meV per atom in nine of ten, but about one magnetic run in fifty ended in another state."}, "notes": ["The hull is built from a list of measured and predicted phases of these elements, in the same method. Most of those were relaxed by a learned potential and then loosely by DFT, which in a few left the potential's cell as it was.", "A label such as As1 counts that element's sites, in the structure's order.", "The formation energy is relative to grey As and trigonal Se."], "caution": "Some of these results are doubtful; see the notes after them.", "values": {"formation_energy_eV_per_atom": -0.049, "energy_above_hull_meV_per_atom": 27, "cohesive_energy_eV_per_atom": 2.99, "band_gap_eV": 0.0, "states_at_fermi_level_per_eV_per_atom": 0.07, "unenhanced_sommerfeld_coefficient_mJ_per_K2_per_mol_of_atoms": 0.16, "density_g_per_cm3": 5.54, "volume_Å3_per_atom": 22.85, "magnetic_order": "none", "dimensions_of_bonding": 2, "is_polar": false, "nearest_neighbours_Å": {"As–As": 2.52, "As–Se": 2.61}, "neighbours": {"As1": "3 As at 2.52 Å", "As2": "6 Se (3 at 2.61 and 3 at 2.78 Å) [AsSe₆ octahedron, angles 85 to 92°]", "As3": "3 As at 2.52 Å", "Se1": "6 As at 2.78 Å", "Se2": "3 As at 2.61 Å"}, "lowest_mixture_of_other_formulas": [{"formula": "As2Se3", "space_group": "P2_1/c", "share_of_atoms": 0.556, "formation_energy_eV_per_atom": -0.137, "structure_is_from": "the Materials Project"}, {"formula": "As", "share_of_atoms": 0.444}], "energy_above_that_mixture_meV_per_atom": 27}, "structure": {"cell": {"a": 3.748, "c": 16.907}, "sites": [["As", "2c", 0, 0, 0.3549], ["As", "2d", "1/3", "2/3", 0.1035], ["As", "2d", "1/3", "2/3", 0.4316], ["Se", "1a", 0, 0, 0], ["Se", "2d", "1/3", "2/3", 0.8101]], "relaxed_in": "r²SCAN+rVV10", "before_relaxation": {"source": "a guess, made by putting other elements into a structure that a learned potential had relaxed, and scaling its cell", "space_group": "P-3m1", "cell": {"a": 3.896, "c": 16.321}, "sites": [["As", "2c", 0, 0, 0.3403], ["As", "2d", "1/3", "2/3", 0.1016], ["As", "2d", "1/3", "2/3", 0.4289], ["Se", "1a", 0, 0, 0], ["Se", "2d", "1/3", "2/3", 0.8151]]}}, "notes_on_the_results": {"notes": ["DFT reaches this structure both by itself and after a learned potential has taken the relaxation's first steps. No distortion of lower symmetry was looked for, except any that an order of spins or orbitals brings, so the crystal may be unstable against one.", "The states at the Fermi level are averaged over about 0.1 eV. Its bands overlap so little that this average may be what gives it most of them, so they and the Sommerfeld coefficient are only rough.", "The strongest bonds, judged by their lengths, form layers, and the shortest contact between those is As–As at 3.17 Å.", "Another structure of this formula, one from the Materials Project in space group I4_1/amd, whose strongest bonds, judged by their lengths, form a three-dimensional network, lies 144 meV per atom above the crystal.", "No moments survive from a start with parallel spins.", "It has no gap, as the valence and conduction bands overlap, by at least 0.18 eV.", "Its bands, in r²SCAN+rVV10, touch or overlap only slightly, and that functional can close a real gap."]}, "run_times": {"relaxation_and_ground_state": ["The learned potential PET-MAD, first guess at the structure, which DFT may not use (9 atoms): 11 s on 4 vCPUs (Intel Xeon).", "r²SCAN+rVV10 single point, 4 runs (9 atoms): from 8 s (36 k-points, spin-polarised) to 12 s (225 k-points, spin-polarised, light settings) on 4 vCPUs (AMD EPYC), summing to 39 s.", "r²SCAN+rVV10 relaxation, 3 runs (9 atoms): from 8 s (441 k-points, 2 steps) to 16 s (225 k-points, 7 steps) on 16 vCPUs (AMD EPYC), summing to 40 s.", "r²SCAN+rVV10 relaxation (9 atoms, 72 k-points, 10 steps): 21 s on 4 vCPUs (AMD EPYC).", "r²SCAN+rVV10 single point with band energies, 4 runs (9 atoms, 324 k-points): from 7 s (bands at 62 k-points) to 18 s (bands at 443 k-points) on 16 vCPUs (AMD EPYC), summing to 43 s.", "Together these used 27 vCPU-minutes."]}}